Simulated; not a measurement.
{"formula": "BiSeI", "space_group": "Pnma", "property": "relaxed structure and ground state", "method": {"name": "revPBE+D3", "program": "dft", "in_general": "The crystal is relaxed with density functional theory in a plane-wave PAW code, using revPBE+D3, with spin. That is revPBE, a GGA functional, with the D3(BJ) correction for dispersion forces. DFT starts from a learned potential's guess (PET-MAD or PET-OMat) where that lies near the starting structure, and from the starting structure too where the guess goes far. A few collinear magnetic orders are tried wherever a moment survives, and the relaxation keeps the starting symmetry unless such an order lowers it. All this is at 0 K, for perfectly ordered crystals, without zero-point energy, spin–orbit coupling or a Hubbard U.", "caveats": ["Spin–orbit coupling, which is left out, may narrow or close this gap. In our tests on 266 insulators with bismuth, pooled over methods from PBE and r²SCAN to hybrids and G₀W₀, it took 0.45 eV off the gap in the median, and up to 1.7."]}, "structure": {"cell": {"a": 8.571, "b": 4.189, "c": 10.339}, "sites": [["Bi", "4c", 0.1407, 0.25, 0.1278], ["Se", "4c", 0.3303, 0.25, 0.4423], ["I", "4c", 0.0107, 0.25, 0.6682]], "relaxed_in": "revPBE+D3", "starting_structure": "a measured one from the Crystallography Open Database", "before_relaxation": {"space_group": "Pnma", "cell": {"a": 8.697, "b": 4.221, "c": 10.574}, "sites": [["Bi", "4c", 0.1285, 0.25, 0.1275], ["Se", "4c", 0.3306, 0.25, 0.4485], ["I", "4c", 0.0149, 0.25, 0.6718]]}}, "values": {"volume_Å3_per_atom": 30.93, "density_g_per_cm3": 7.42, "formation_energy_eV_per_atom": -0.446, "band_gap_eV": 1.49, "least_direct_gap_eV": 1.51, "magnetic_order": "none"}, "measured": ["Measured at an unlisted temperature: a = 8.697 Å, b = 4.221 Å and c = 10.574 Å (Braun and DiSalvo, Acta Crystallographica C, 2000; COD 2010577). The relaxed volume is 4.4% smaller. In the measured cell, the relaxed fractional coordinates put every atom within 0.11 Å of its measured place."], "notes_on_the_results": {"notes": ["Relaxed BiSeI: space group Pnma, 12 atoms in the primitive cell, 30.93 Å³ per atom, 7.42 g/cm³", "Neighbours: Bi has 3 Se (1 at 2.76 and 2 at 2.85 Å) and 4 I (2 at 3.24 and 2 at 3.67 Å) [1 more Se at 3.63 Å]. Se has 3 Bi (1 at 2.76 and 2 at 2.85 Å). I has 4 Bi (2 at 3.24 and 2 at 3.67 Å, the nearest two 80° apart).", "The strongest bonds, judged by their lengths, form chains, and the shortest contact between those is Se–I at 3.60 Å.", "Formation energy: −0.446 eV per atom, from rhombohedral Bi (space group R-3m), trigonal Se (space group P3_121) and solid I₂ (space group Cmce).", "Magnetism: no moments survive from a start with parallel spins.", "Band gap (revPBE+D3): 1.49 eV, indirect, from the zone-boundary point k = (0, 0, 0.5) to a point near k = (0.31, 0, 0.39). At their nearest, the two edges' k-points lie 0.23 Å⁻¹ apart. The least direct gap is 1.51 eV, at a point near k = (0.29, 0, 0.37). Spin–orbit coupling, which is left out, may narrow or close this gap. In our tests on 266 insulators with bismuth, pooled over methods from PBE and r²SCAN to hybrids and G₀W₀, it took 0.45 eV off the gap in the median, and up to 1.7. Here k is in the reciprocal axes of the conventional cell."]}, "run_times": {"this_calculation": ["revPBE+D3 single point (12 atoms, 30 k-points, spin-polarised): 23 s on 4 vCPUs (AMD EPYC).", "revPBE+D3 relaxation, 2 runs (12 atoms): 20 s (36 k-points, 7 steps) and 27 s (30 k-points, 9 steps) on 4 vCPUs (AMD EPYC).", "revPBE+D3 relaxation (12 atoms, 120 k-points, 5 steps): 8 s on 16 vCPUs (AMD EPYC).", "revPBE+D3 single point with band energies, 4 runs (12 atoms, 36 k-points): from 12 s (bands at 27 k-points) to 22 s (bands at 20 k-points) on 4 vCPUs (AMD EPYC), summing to 71 s.", "s-dftd3, D3 dispersion energies at several volumes (12 atoms): 1 s on 4 vCPUs (AMD EPYC).", "Together these used 12 vCPU-minutes."]}}